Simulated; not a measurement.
{"formula": "Ba5In2Ga", "space_group": "Pbam", "property": "altermagnetism and spin splitting", "method": {"name": "r²SCAN", "program": "dft", "known_error": "Its classing of a given order agreed with a second analysis for all 137 antiferromagnets in our tests, so it is as sure as the calculated order and structure."}, "caution": "The crystal's structure or ground state is in some doubt; see the notes after the results.", "structure": {"cell": {"a": 7.719, "b": 14.384, "c": 6.028}, "sites": [["Ba", "2a", 0, 0, 0], ["Ba", "4g", 0.1574, 0.2878, 0], ["Ba", "4h", 0.1529, 0.6043, 0.5], ["In", "4h", 0.1169, 0.8659, 0.5], ["Ga", "2c", 0, 0.5, 0]], "relaxed_in": "r²SCAN", "starting_structure": "a calculated one from the Alexandria database"}, "values": {"is_altermagnet": false, "largest_spin_moment_within_a_sphere_μB": 0.23, "best_other_order_less_best_altermagnet_meV_per_magnetic_atom": -3.6}, "ground_state": {"method": "r²SCAN", "program": "dft", "energy_above_hull_meV_per_atom": 69, "magnetic_order": "antiferromagnetic", "kind_of_order_is_decided_in_this_method": false}, "notes_on_the_results": {"notes": ["In the calculated order, spins are opposed in all of the In–In pairs at 4.26 Å and in half of the Ga–In pairs at 4.64 Å. The real crystal's pattern can be another.", "It isn't an altermagnet, since a translation takes one spin's atoms to the other's, which makes the two spins' bands the same at every k-point. Of the orders that were searched, the best altermagnet lies within 4 meV per In or Ga atom of it, which is too close to rank.", "The remaining notes are on the crystal's structure and ground state.", "The magnetic order is undecided, since the lowest states are too close to rank with confidence. DFT often gives a metal weak moments that the real one lacks, so this one's may not be real.", "In its magnetic order, a distortion shifts atoms by up to 0.04 Å, which is averaged out in the structure that is given."]}}